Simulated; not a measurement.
{"formula": "Rh8Al", "space_group": "I4/mmm", "property": "plasma frequency and Fermi velocity", "method": {"name": "r²SCAN", "program": "The DFT code and BoltzTraP2 26.3.1", "known_error": "In our tests on 28 metals, its plasma frequencies missed the measured ones by 13% in the median and were mostly too high, most of all in the magnets Fe and FeSn, at 1.7 and 2.6 times the measured."}, "notes": ["BoltzTraP2 interpolated the bands from 2730 irreducible k-points. The sums over the Fermi surface are at 300 K, without spin–orbit coupling. The plasma frequency is Drude's, unscreened. All electrons are taken to have one mean free path λ, which isn't calculated. Correlations that make electrons heavier are left out.", "These are the figures of the magnetic order that is given, and can change much with that order."], "caution": "The crystal's structure or ground state is in some doubt; see the notes after the results.", "values": {"plasma_frequency_eV": 4.61, "rms_fermi_velocity_1e5_m_per_s": 3.11, "resistivity_times_mean_free_path_1e-16_ohm_m2": 8.02, "lowest_plasma_frequency_eV": 4.48, "highest_plasma_frequency_eV": 4.86, "resistivity_times_mean_free_path_along_best_axis_1e-16_ohm_m2": 7.05, "resistivity_times_mean_free_path_along_worst_axis_1e-16_ohm_m2": 8.61, "spin_polarisation_of_current_percent": 25}, "structure": {"cell": {"a": 8.06, "c": 3.807}, "sites": [["Rh", "8h", 0.3332, 0.3332, 0], ["Rh", "8i", 0.332, 0, 0], ["Al", "2a", 0, 0, 0]], "relaxed_in": "r²SCAN", "starting_structure": "a calculated one from the Open Quantum Materials Database"}, "ground_state": {"method": "r²SCAN", "program": "dft", "energy_above_hull_meV_per_atom": 72, "magnetic_order": "ferromagnetic", "kind_of_order_is_decided_in_this_method": false}, "notes_on_the_results": {"notes": ["The plasma frequency is 4.48 eV in the ab plane and 4.86 along c, with a root mean square of 4.61.", "The resistivity times λ is 8.61 × 10⁻¹⁶ Ω m² in the ab plane and 7.05 along c, with a harmonic mean of 8.02.", "The mean plasma frequency is 3.64 eV for the majority spin and 2.83 eV for the minority spin, which add in squares. In these sums the two spins have 0.50 and 0.66 states per eV and atom, with root-mean-square velocities of 3.73 and 2.53 × 10⁵ m/s. With one relaxation time, the current's spin polarisation is 25%, in favour of the majority spin.", "The remaining notes are on the crystal's structure and ground state.", "The magnetic order is undecided, since the lowest states are too close to rank with confidence. DFT often gives a metal weak moments that the real one lacks, so this one's may not be real."]}, "run_times": {"this_property": ["r²SCAN single point with band energies, 16 runs (9 atoms, 648 k-points, spin-polarised): from 13 s (bands at 78 k-points) to 31 s (bands at 320 k-points) on 16 vCPUs (AMD EPYC), summing to 5.5 min.", "BoltzTraP2, band interpolation and Boltzmann transport, 5 runs (9 atoms, 27 bands): from 9 s (78 irreducible k-points) to 68 s (2,730 irreducible k-points) on 4 vCPUs (AMD EPYC), summing to 1.9 min.", "Together these used 95 vCPU-minutes."]}}